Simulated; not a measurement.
{"formula": "LaVO4", "space_group": "P2_1/c", "property": "shifts of the vibrations at Γ with pressure", "method": {"name": "harmonic modes at Γ, from force constants by perturbation theory in r²SCAN, in cells with 2% less and more volume, with the shape and atoms relaxed", "program": "The DFT code, with our own scripts for the modes and their slopes", "known_error": "In our tests on 14 insulators without moments, half of 62 measured slopes, all under 10 cm⁻¹ per GPa, were met within 0.4, and nine in ten within 1.1."}, "notes": ["A Grüneisen parameter is −d ln ν/d ln V, and a slope is that times the frequency over the bulk modulus, both at zero pressure and 0 K.", "In our tests, two codes' Grüneisen parameters differed by up to 0.15 for lines above 170 cm⁻¹, and mostly by up to 0.4 for those from 90 to 150, and none under 90 was compared. For a line near 90 cm⁻¹ that pressure softens fast, they were −5.9 and −4.4.", "Polar modes are taken at their transverse frequencies.", "The cell's angles change too, so the axes' changes needn't add up to the volume's.", "The remaining notes are on the crystal's structure and ground state.", "A real form can lie above another if it is made at high pressure or temperature. DFT can also misrank two forms, as r²SCAN puts rutile above anatase, and hcp Co above bcc.", "In our tests on thirteen oxides of pentavalent V, the gap in r²SCAN was from 13% narrower than the measured one to 30% wider, and more often wider."], "caution": "The crystal's structure or ground state is in some doubt; see the notes after the results.", "structure": {"cell": {"a": 6.724, "b": 7.29, "c": 8.4, "beta": 125.73}, "sites": [["La", "4e", 0.1756, 0.1564, 0.2781], ["V", "4e", 0.3138, 0.6649, 0.1988], ["O", "4e", 0.1116, 0.6562, 0.6141], ["O", "4e", 0.1814, 0.0016, 0.7541], ["O", "4e", 0.3424, 0.6054, 0.0181], ["O", "4e", 0.391, 0.2202, 0.1183]], "relaxed_in": "r²SCAN", "starting_structure": "a measured one from the Crystallography Open Database"}, "values": {"highest_mode_slope_cm-1_per_GPa": 3.6, "highest_mode_gruneisen_parameter": 0.42, "least_gruneisen_parameter_of_modes_from_50_cm-1": -0.8, "modes": [{"frequency_cm-1": 68, "symmetry": "Bg", "allowed_in": "Raman", "gruneisen_parameter": -0.8, "slope_cm-1_per_GPa": -0.5, "kinetic_energy_and_motion": "La 72%, O 22%"}, {"frequency_cm-1": 72, "symmetry": "Ag", "allowed_in": "Raman", "gruneisen_parameter": 1.4, "slope_cm-1_per_GPa": 0.9, "kinetic_energy_and_motion": "La 77%"}, {"frequency_cm-1": 80, "symmetry": "Au", "allowed_in": "infrared", "gruneisen_parameter": 0.4, "slope_cm-1_per_GPa": 0.3, "kinetic_energy_and_motion": "La 77%"}, {"frequency_cm-1": 90, "symmetry": "Ag", "allowed_in": "Raman", "gruneisen_parameter": 0.7, "slope_cm-1_per_GPa": 0.6, "kinetic_energy_and_motion": "La 73%"}, {"frequency_cm-1": 92, "symmetry": "Bu", "allowed_in": "infrared", "gruneisen_parameter": 2.7, "slope_cm-1_per_GPa": 2.4, "kinetic_energy_and_motion": "La 62%, O 24%"}, {"frequency_cm-1": 101, "symmetry": "Bg", "allowed_in": "Raman", "gruneisen_parameter": -0.4, "slope_cm-1_per_GPa": -0.4, "kinetic_energy_and_motion": "O 53%, La 28%, V 19%"}, {"frequency_cm-1": 104, "symmetry": "Au", "allowed_in": "infrared", "gruneisen_parameter": 2.3, "slope_cm-1_per_GPa": 2.3, "kinetic_energy_and_motion": "La 79%, O 19%"}, {"frequency_cm-1": 105, "symmetry": "Ag", "allowed_in": "Raman", "gruneisen_parameter": 1.0, "slope_cm-1_per_GPa": 1.0, "kinetic_energy_and_motion": "La 86%"}, {"frequency_cm-1": 117, "symmetry": "Bg", "allowed_in": "Raman", "gruneisen_parameter": 2.3, "slope_cm-1_per_GPa": 2.5, "kinetic_energy_and_motion": "La 78%, O 20%"}, {"frequency_cm-1": 123, "symmetry": "Au", "allowed_in": "infrared", "gruneisen_parameter": 0.7, "slope_cm-1_per_GPa": 0.8, "kinetic_energy_and_motion": "O 66%, V 18%, La 16%"}, {"frequency_cm-1": 128, "symmetry": "Bg", "allowed_in": "Raman", "gruneisen_parameter": 0.7, "slope_cm-1_per_GPa": 0.8, "kinetic_energy_and_motion": "La 73%, V 16%"}, {"frequency_cm-1": 130, "symmetry": "Bu", "allowed_in": "infrared", "gruneisen_parameter": 0.2, "slope_cm-1_per_GPa": 0.3, "kinetic_energy_and_motion": "O 61%, La 26%"}, {"frequency_cm-1": 137, "symmetry": "Ag", "allowed_in": "Raman", "gruneisen_parameter": 0.0, "slope_cm-1_per_GPa": 0.0, "kinetic_energy_and_motion": "O 61%, V 25%"}, {"frequency_cm-1": 145, "symmetry": "Ag", "allowed_in": "Raman", "gruneisen_parameter": 1.4, "slope_cm-1_per_GPa": 1.9, "kinetic_energy_and_motion": "O 63%, V 21%, La 16%"}, {"frequency_cm-1": 155, "symmetry": "Au", "allowed_in": "infrared", "gruneisen_parameter": 2.4, "slope_cm-1_per_GPa": 3.5, "kinetic_energy_and_motion": "O 53%, V 29%, La 19%; shifts VO₄ groups"}, {"frequency_cm-1": 156, "symmetry": "Ag", "allowed_in": "Raman", "gruneisen_parameter": 2.4, "slope_cm-1_per_GPa": 3.5, "kinetic_energy_and_motion": "O 46%, V 37%, La 17%; shifts VO₄ groups"}, {"frequency_cm-1": 156, "symmetry": "Bg", "allowed_in": "Raman", "gruneisen_parameter": 1.4, "slope_cm-1_per_GPa": 2.1, "kinetic_energy_and_motion": "O 91%; turns VO₄ groups"}, {"frequency_cm-1": 157, "symmetry": "Bu", "allowed_in": "infrared", "gruneisen_parameter": 1.1, "slope_cm-1_per_GPa": 1.7, "kinetic_energy_and_motion": "O 68%, La 21%"}, {"frequency_cm-1": 167, "symmetry": "Au", "allowed_in": "infrared", "gruneisen_parameter": 1.3, "slope_cm-1_per_GPa": 2.1, "kinetic_energy_and_motion": "O 37%, La 32%, V 30%"}, {"frequency_cm-1": 168, "symmetry": "Bu", "allowed_in": "infrared", "gruneisen_parameter": 2.3, "slope_cm-1_per_GPa": 3.7, "kinetic_energy_and_motion": "La 45%, O 43%; stretches La–O"}, {"frequency_cm-1": 169, "symmetry": "Bu", "allowed_in": "infrared", "gruneisen_parameter": 1.9, "slope_cm-1_per_GPa": 3.1, "kinetic_energy_and_motion": "O 41%, V 38%, La 21%; shifts VO₄ groups"}, {"frequency_cm-1": 186, "symmetry": "Bg", "allowed_in": "Raman", "gruneisen_parameter": 2.23, "slope_cm-1_per_GPa": 4.0, "kinetic_energy_and_motion": "O 49%, V 40%; shifts VO₄ groups"}, {"frequency_cm-1": 190, "symmetry": "Ag", "allowed_in": "Raman", "gruneisen_parameter": 1.38, "slope_cm-1_per_GPa": 2.5, "kinetic_energy_and_motion": "O 78%, V 18%; stretches La–O"}, {"frequency_cm-1": 196, "symmetry": "Au", "allowed_in": "infrared", "gruneisen_parameter": 2.02, "slope_cm-1_per_GPa": 3.8, "kinetic_energy_and_motion": "O 81%; turns VO₄ groups"}, {"frequency_cm-1": 201, "symmetry": "Bg", "allowed_in": "Raman", "gruneisen_parameter": 2.8, "slope_cm-1_per_GPa": 5.4, "kinetic_energy_and_motion": "O 55%, V 26%, La 20%; stretches La–O"}, {"frequency_cm-1": 220, "symmetry": "Bu", "allowed_in": "infrared", "gruneisen_parameter": 1.87, "slope_cm-1_per_GPa": 3.9, "kinetic_energy_and_motion": "O 86%; turns VO₄ groups"}, {"frequency_cm-1": 227, "symmetry": "Bg", "allowed_in": "Raman", "gruneisen_parameter": 1.97, "slope_cm-1_per_GPa": 4.3, "kinetic_energy_and_motion": "O 73%, V 23%"}, {"frequency_cm-1": 227, "symmetry": "Ag", "allowed_in": "Raman", "gruneisen_parameter": 2.53, "slope_cm-1_per_GPa": 5.5, "kinetic_energy_and_motion": "O 77%; turns VO₄ groups"}, {"frequency_cm-1": 227, "symmetry": "Au", "allowed_in": "infrared", "gruneisen_parameter": 1.36, "slope_cm-1_per_GPa": 3.0, "kinetic_energy_and_motion": "O 85%; turns VO₄ groups"}, {"frequency_cm-1": 239, "symmetry": "Bg", "allowed_in": "Raman", "gruneisen_parameter": 1.78, "slope_cm-1_per_GPa": 4.1, "kinetic_energy_and_motion": "O 77%, V 16%; turns VO₄ groups"}, {"frequency_cm-1": 250, "symmetry": "Au", "allowed_in": "infrared", "gruneisen_parameter": 1.91, "slope_cm-1_per_GPa": 4.6, "kinetic_energy_and_motion": "O 79%, V 17%; turns VO₄ groups"}, {"frequency_cm-1": 253, "symmetry": "Ag", "allowed_in": "Raman", "gruneisen_parameter": 1.62, "slope_cm-1_per_GPa": 3.9, "kinetic_energy_and_motion": "O 97%; turns VO₄ groups"}, {"frequency_cm-1": 256, "symmetry": "Bu", "allowed_in": "infrared", "gruneisen_parameter": 1.23, "slope_cm-1_per_GPa": 3.0, "kinetic_energy_and_motion": "O 94%; turns VO₄ groups"}, {"frequency_cm-1": 292, "symmetry": "Au", "allowed_in": "infrared", "gruneisen_parameter": 0.09, "slope_cm-1_per_GPa": 0.3, "kinetic_energy_and_motion": "O 88%; bends VO₄ groups"}, {"frequency_cm-1": 297, "symmetry": "Bu", "allowed_in": "infrared", "gruneisen_parameter": 0.35, "slope_cm-1_per_GPa": 1.0, "kinetic_energy_and_motion": "O 93%; bends VO₄ groups"}, {"frequency_cm-1": 305, "symmetry": "Au", "allowed_in": "infrared", "gruneisen_parameter": -0.11, "slope_cm-1_per_GPa": -0.3, "kinetic_energy_and_motion": "O 82%, V 18%; bends VO₄ groups"}, {"frequency_cm-1": 310, "symmetry": "Bg", "allowed_in": "Raman", "gruneisen_parameter": -0.07, "slope_cm-1_per_GPa": -0.2, "kinetic_energy_and_motion": "O 94%; bends VO₄ groups"}, {"frequency_cm-1": 329, "symmetry": "Ag", "allowed_in": "Raman", "gruneisen_parameter": 0.19, "slope_cm-1_per_GPa": 0.6, "kinetic_energy_and_motion": "O 85%, V 15%; bends VO₄ groups"}, {"frequency_cm-1": 331, "symmetry": "Bg", "allowed_in": "Raman", "gruneisen_parameter": 0.46, "slope_cm-1_per_GPa": 1.5, "kinetic_energy_and_motion": "O 94%; bends VO₄ groups"}, {"frequency_cm-1": 348, "symmetry": "Ag", "allowed_in": "Raman", "gruneisen_parameter": 0.64, "slope_cm-1_per_GPa": 2.1, "kinetic_energy_and_motion": "O 95%; bends VO₄ groups"}, {"frequency_cm-1": 358, "symmetry": "Bu", "allowed_in": "infrared", "gruneisen_parameter": 1.11, "slope_cm-1_per_GPa": 3.8, "kinetic_energy_and_motion": "O 87%; bends VO₄ groups"}, {"frequency_cm-1": 368, "symmetry": "Ag", "allowed_in": "Raman", "gruneisen_parameter": 0.77, "slope_cm-1_per_GPa": 2.7, "kinetic_energy_and_motion": "O 95%; bends VO₄ groups"}, {"frequency_cm-1": 369, "symmetry": "Au", "allowed_in": "infrared", "gruneisen_parameter": 0.91, "slope_cm-1_per_GPa": 3.2, "kinetic_energy_and_motion": "O 95%; bends VO₄ groups"}, {"frequency_cm-1": 386, "symmetry": "Au", "allowed_in": "infrared", "gruneisen_parameter": 0.82, "slope_cm-1_per_GPa": 3.0, "kinetic_energy_and_motion": "O 95%; bends VO₄ groups"}, {"frequency_cm-1": 394, "symmetry": "Bu", "allowed_in": "infrared", "gruneisen_parameter": 0.38, "slope_cm-1_per_GPa": 1.4, "kinetic_energy_and_motion": "O 89%; bends VO₄ groups"}, {"frequency_cm-1": 394, "symmetry": "Ag", "allowed_in": "Raman", "gruneisen_parameter": 0.89, "slope_cm-1_per_GPa": 3.3, "kinetic_energy_and_motion": "O 86%; bends VO₄ groups"}, {"frequency_cm-1": 402, "symmetry": "Bg", "allowed_in": "Raman", "gruneisen_parameter": 0.57, "slope_cm-1_per_GPa": 2.2, "kinetic_energy_and_motion": "O 90%; bends VO₄ groups"}, {"frequency_cm-1": 425, "symmetry": "Bg", "allowed_in": "Raman", "gruneisen_parameter": 0.65, "slope_cm-1_per_GPa": 2.6, "kinetic_energy_and_motion": "O 80%, V 20%; bends VO₄ groups"}, {"frequency_cm-1": 428, "symmetry": "Bu", "allowed_in": "infrared", "gruneisen_parameter": 0.73, "slope_cm-1_per_GPa": 3.0, "kinetic_energy_and_motion": "O 94%; bends VO₄ groups"}, {"frequency_cm-1": 434, "symmetry": "Bu", "allowed_in": "infrared", "gruneisen_parameter": 0.52, "slope_cm-1_per_GPa": 2.2, "kinetic_energy_and_motion": "O 72%, V 28%; bends VO₄ groups"}, {"frequency_cm-1": 439, "symmetry": "Ag", "allowed_in": "Raman", "gruneisen_parameter": 0.5, "slope_cm-1_per_GPa": 2.1, "kinetic_energy_and_motion": "O 77%, V 22%; bends VO₄ groups"}, {"frequency_cm-1": 439, "symmetry": "Bg", "allowed_in": "Raman", "gruneisen_parameter": 0.78, "slope_cm-1_per_GPa": 3.2, "kinetic_energy_and_motion": "O 94%; bends VO₄ groups"}, {"frequency_cm-1": 480, "symmetry": "Au", "allowed_in": "infrared", "gruneisen_parameter": 0.58, "slope_cm-1_per_GPa": 2.7, "kinetic_energy_and_motion": "O 81%, V 18%; bends VO₄ groups"}, {"frequency_cm-1": 777, "symmetry": "Au", "allowed_in": "infrared", "gruneisen_parameter": 0.5, "slope_cm-1_per_GPa": 3.7, "kinetic_energy_and_motion": "O 65%, V 35%; stretches V–O antisymmetrically"}, {"frequency_cm-1": 781, "symmetry": "Ag", "allowed_in": "Raman", "gruneisen_parameter": 0.56, "slope_cm-1_per_GPa": 4.2, "kinetic_energy_and_motion": "O 66%, V 34%; stretches V–O antisymmetrically"}, {"frequency_cm-1": 784, "symmetry": "Bu", "allowed_in": "infrared", "gruneisen_parameter": 0.44, "slope_cm-1_per_GPa": 3.3, "kinetic_energy_and_motion": "O 64%, V 36%; stretches V–O antisymmetrically"}, {"frequency_cm-1": 799, "symmetry": "Bg", "allowed_in": "Raman", "gruneisen_parameter": 0.57, "slope_cm-1_per_GPa": 4.3, "kinetic_energy_and_motion": "O 66%, V 34%; stretches V–O antisymmetrically"}, {"frequency_cm-1": 802, "symmetry": "Ag", "allowed_in": "Raman", "gruneisen_parameter": 0.58, "slope_cm-1_per_GPa": 4.5, "kinetic_energy_and_motion": "O 64%, V 36%; stretches V–O antisymmetrically"}, {"frequency_cm-1": 804, "symmetry": "Bu", "allowed_in": "infrared", "gruneisen_parameter": 0.53, "slope_cm-1_per_GPa": 4.1, "kinetic_energy_and_motion": "O 68%, V 32%; stretches V–O antisymmetrically"}, {"frequency_cm-1": 822, "symmetry": "Au", "allowed_in": "infrared", "gruneisen_parameter": 0.64, "slope_cm-1_per_GPa": 5.0, "kinetic_energy_and_motion": "O 70%, V 30%; stretches V–O antisymmetrically"}, {"frequency_cm-1": 831, "symmetry": "Ag", "allowed_in": "Raman", "gruneisen_parameter": 0.48, "slope_cm-1_per_GPa": 3.9, "kinetic_energy_and_motion": "O 71%, V 29%; stretches V–O antisymmetrically"}, {"frequency_cm-1": 843, "symmetry": "Bu", "allowed_in": "infrared", "gruneisen_parameter": 0.6, "slope_cm-1_per_GPa": 4.8, "kinetic_energy_and_motion": "O 69%, V 31%; stretches V–O antisymmetrically"}, {"frequency_cm-1": 849, "symmetry": "Au", "allowed_in": "infrared", "gruneisen_parameter": 0.54, "slope_cm-1_per_GPa": 4.4, "kinetic_energy_and_motion": "O 77%, V 23%; stretches V–O"}, {"frequency_cm-1": 852, "symmetry": "Bg", "allowed_in": "Raman", "gruneisen_parameter": 0.57, "slope_cm-1_per_GPa": 4.7, "kinetic_energy_and_motion": "O 68%, V 31%; stretches V–O antisymmetrically"}, {"frequency_cm-1": 868, "symmetry": "Bg", "allowed_in": "Raman", "gruneisen_parameter": 0.49, "slope_cm-1_per_GPa": 4.1, "kinetic_energy_and_motion": "O 85%; stretches V–O"}, {"frequency_cm-1": 868, "symmetry": "Bu", "allowed_in": "infrared", "gruneisen_parameter": 0.46, "slope_cm-1_per_GPa": 3.8, "kinetic_energy_and_motion": "O 98%; stretches V–O symmetrically"}, {"frequency_cm-1": 882, "symmetry": "Ag", "allowed_in": "Raman", "gruneisen_parameter": 0.45, "slope_cm-1_per_GPa": 3.8, "kinetic_energy_and_motion": "O 98%; stretches V–O symmetrically"}, {"frequency_cm-1": 884, "symmetry": "Au", "allowed_in": "infrared", "gruneisen_parameter": 0.5, "slope_cm-1_per_GPa": 4.2, "kinetic_energy_and_motion": "O 86%; stretches V–O"}, {"frequency_cm-1": 897, "symmetry": "Bg", "allowed_in": "Raman", "gruneisen_parameter": 0.42, "slope_cm-1_per_GPa": 3.6, "kinetic_energy_and_motion": "O 80%, V 20%; stretches V–O"}], "bulk_modulus_GPa": 105, "percent_change_of_axes_for_1_percent_of_volume": {"a": 0.27, "b": 0.33, "c": 0.3}}, "measured": ["The measured highest Raman-active phonon that isn't an LO mode is 882 cm⁻¹, the highest of the Raman-active modes, at room temperature, by Raman scattering, on a single crystal (Errandonea et al., arXiv:1603.07095, 2016).", "A measured frequency includes anharmonicity, which a harmonic one leaves out, and a mode that the measurement doesn't see can lie higher.", "Measured: bulk modulus 99 GPa (equation of state).", "Measured: bulk modulus 106 GPa (equation of state)."], "ground_state": {"method": "r²SCAN", "program": "dft", "energy_above_hull_meV_per_atom": 10, "magnetic_order": "none"}, "notes_on_the_results": {"notes": ["This crystal's measured slopes, matched by symmetry and frequency, are from Errandonea et al. (arXiv:1603.07095). A measured slope is often that of a straight line over several GPa, which can differ much from the slope at zero pressure, and from one experiment to another.", "A separate calculation of its harmonic spectrum, by frozen waves, found no imaginary mode at its own wavevectors.", "The remaining notes are on the crystal's structure and ground state.", "The crystal lies 10 meV per atom above another structure of this formula, one from the Materials Project in space group I4_1/amd."]}, "run_times": {"this_property": ["r²SCAN relaxation in a fixed cell, 9 runs (24 atoms, 120 k-points): from 13 s (1 step) to 40 s (5 steps) on 16 vCPUs (AMD EPYC), summing to 4.1 min.", "r²SCAN DFPT Γ-point phonons with their ground state, 3 runs (24 atoms, 36 k-points): 47 to 49 s each on 16 vCPUs (AMD EPYC), summing to 2.4 min.", "Together these used 1.7 vCPU-hours."]}}